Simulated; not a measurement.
{"formula": "YTa3N6", "space_group": "P2_1/m", "property": "electronic permittivity and Born charges", "method": {"name": "HSE06 perturbation theory, with the ions held, on the structure from r²SCAN", "program": "dft", "known_error": "In our tests of HSE06 on 19 crystals without moments, the electronic permittivity was typically 2% from the measured one, and at worst 35% too low."}, "notes": ["The indices and the reflectance, at normal incidence, hold well below the gap and above the vibrations, and the polarisability is by Clausius and Mossotti's relation. A single permittivity is a mean over directions, and the single index and the reflectance follow from the mean electronic permittivity. The principal indices are listed lowest first, and the birefringence is their spread.", "Tensors have x along a and y in the plane of a and b, and a Born tensor is that of the atom at its site's listed position, with a row for each direction of the field. An element's sites are numbered in the structure's order.", "The structure's stability wasn't tested in HSE06.", "The values leave out spin–orbit coupling."], "caution": "Some of these results are doubtful; see the notes after them.", "structure": {"cell": {"a": 8.531, "b": 3.151, "c": 8.862, "beta": 107.64}, "sites": [["Y", "2e", 0.0761, 0.25, 0.1959], ["Ta", "2e", 0.1641, 0.25, 0.5853], ["Ta", "2e", 0.4849, 0.25, 0.3273], ["Ta", "2e", 0.6807, 0.25, 0.0098], ["N", "2e", 0.1389, 0.25, 0.9496], ["N", "2e", 0.3866, 0.25, 0.5332], ["N", "2e", 0.4719, 0.25, 0.0956], ["N", "2e", 0.6928, 0.25, 0.767], ["N", "2e", 0.7542, 0.25, 0.2732], ["N", "2e", 0.9259, 0.25, 0.5918]], "relaxed_in": "r²SCAN", "starting_structure": "a calculated one from the Alexandria database"}, "values": {"electronic_permittivity": 9.96, "refractive_index": 3.16, "principal_refractive_indices": [2.997, 3.183, 3.28], "birefringence": 0.283, "reflectance_below_the_gap": 0.269, "electronic_polarisability_Å3_per_formula_unit": 20.3, "electronic_permittivity_tensor": [[9.33, 0, 0.53], [0, 10.8, 0], [0.53, 0, 9.78]], "born_charges_e": [{"site": "Y", "mean": 4.31, "tensor": [[5.28, 0, -0.13], [0, 3.44, 0], [-0.03, 0, 4.21]]}, {"site": "Ta1", "mean": 6.9, "tensor": [[7.12, 0, 1.34], [0, 8.82, 0], [1.37, 0, 4.76]]}, {"site": "Ta2", "mean": 6.37, "tensor": [[4.27, 0, 0.12], [0, 7.25, 0], [0.19, 0, 7.58]]}, {"site": "Ta3", "mean": 6.52, "tensor": [[5.2, 0, 0.4], [0, 7.63, 0], [0.38, 0, 6.75]]}, {"site": "N1", "mean": -4.02, "tensor": [[-4.3, 0, -0.53], [0, -4.7, 0], [-0.92, 0, -3.08]]}, {"site": "N2", "mean": -4.16, "tensor": [[-4.31, 0, 0.22], [0, -4.22, 0], [0.13, 0, -3.95]]}, {"site": "N3", "mean": -3.88, "tensor": [[-3.03, 0, 0.02], [0, -4.12, 0], [0.07, 0, -4.5]]}, {"site": "N4", "mean": -3.78, "tensor": [[-3.39, 0, -0.58], [0, -4.39, 0], [-0.32, 0, -3.57]]}, {"site": "N5", "mean": -4.16, "tensor": [[-2.72, 0, -0.44], [0, -5.29, 0], [-0.21, 0, -4.46]]}, {"site": "N6", "mean": -4.1, "tensor": [[-4.12, 0, -0.42], [0, -4.43, 0], [-0.66, 0, -3.75]]}]}, "ground_state": {"method": "r²SCAN", "program": "dft", "energy_above_hull_meV_per_atom": 58, "magnetic_order": "none"}, "notes_on_the_results": {"notes": ["Those differ slightly, which adds to the error of any difference between the runs, and can by itself fail a check.", "The field's k-mesh was a little too coarse. So HSE06's response is corrected by two thirds of the change that r²SCAN shows from that mesh to a converged one, since HSE06's electronic permittivity changed by about that share in our tests. Uncorrected, the mean electronic permittivity is 9.66.", "Where the gap without exact exchange is narrow or closed, as it is here, HSE06's electronic permittivity can be far off.", "The remaining notes are on the crystal's structure and ground state.", "At its size, the gap in r²SCAN is typically 20 to 40% too narrow, by our tests, and can be under half the real one."]}, "run_times": {"this_property": ["HSE06 single point (20 atoms, 40 k-points): 25 s on 16 vCPUs (AMD EPYC).", "HSE06 DFPT permittivity and Born charges with their ground state (20 atoms, 40 k-points): 15 min on 32 vCPUs (AMD EPYC).", "r²SCAN DFPT permittivity and Born charges with their ground state (20 atoms, 40 k-points): 87 s on 16 vCPUs (AMD EPYC).", "r²SCAN DFPT permittivity and Born charges with their ground state (20 atoms, 90 k-points, further k-points of its own for the field's response): 9.3 min on 4 vCPUs (Intel Xeon Platinum 8375C).", "Together these used 8.9 vCPU-hours."]}}